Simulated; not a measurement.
{"formula": "MnIrSi", "space_group": "Pnma", "property": "orbital make-up of the electronic states", "method": {"name": "r²SCAN, with Löwdin's projections of the states", "program": "our DFT code", "known_error": "In our tests on 61 crystals, our DFT code and VASP agreed within 0.05 eV on a centre and 1 point on a share nine times in ten, but another choice of orbitals often changes a share by 10 to 60% of itself, and typically moves a centre by 0.1 eV, or by 0.3 for an early metal's d and 0.7 for a metal's p."}, "notes": ["Our DFT code projects the states on free atoms' orbitals, made orthogonal by Löwdin's method, and our own script averages over energy, so counts and shares are approximate.", "A shell's centre is the mean energy of the middle 80% of its filled states, over all its element's atoms, and its marks are the means around their 10% and 90% points. Its count includes its share of the bonds, so a formally empty shell has one too.", "Energies are from the Fermi level, and states are counted down to −12 eV, or −17 for Si 3p. A shell may have gaps between its marks, so its centre is a mean and needn't be a level. Weight in a distant band can pull a mark far out, and the centre too.", "Densities of states are of both spins, and are converged to about 5%, except beside narrow peaks and in dips. Those at the Fermi level are averaged over about 0.1 eV, so beside a steep edge they take in its tail.", "The rest of the states lies in shells that aren't named, such as most elements' outer s, or in no orbital, as between the atoms. Most metals' empty p shells aren't projected on, so their neighbours' counts and shares take in part of that weight.", "These states are calculated without spin–orbit coupling, which would split Ir 5d.", "The remaining notes are on the crystal's structure and ground state.", "r²SCAN can give a metal moments that are too large, or that the real one lacks, and can choose the wrong order.", "r²SCAN's large moments on Mn made several metals' volumes over 5% too large in our tests."], "caution": "The crystal's structure or ground state is in some doubt; see the notes after the results.", "structure": {"cell": {"a": 6.248, "b": 3.836, "c": 7.12}, "sites": [["Mn", "4c", 0.0239, 0.25, 0.1727], ["Ir", "4c", 0.1609, 0.25, 0.5604], ["Si", "4c", 0.2807, 0.25, 0.8717]], "relaxed_in": "r²SCAN", "starting_structure": "a calculated one from the Materials Project"}, "values": {"filled_shells": {"Mn 3d": {"electrons_per_atom": 5.6, "centre_eV": -3.29, "lower_mark_eV": -5.2, "upper_mark_eV": -1.4}, "Ir 5d": {"electrons_per_atom": 8.2, "centre_eV": -3.88, "lower_mark_eV": -6.5, "upper_mark_eV": -1.6}, "Si 3p": {"electrons_per_atom": 3.1, "centre_eV": -4.81, "lower_mark_eV": -7.2, "upper_mark_eV": -1.3}}, "states_at_the_fermi_level_per_eV_per_atom": 0.05, "mean_states_per_eV_per_atom_in_ranges_from_the_fermi_level": {"−1.5 to 0 eV": 0.45, "−0.3 to 0 eV": 0.13, "0 to 0.3 eV": 0.27, "0 to 1.5 eV": 0.52}, "shares_at_the_fermi_level_percent": {"Mn 3d": 38, "Ir 5d": 29, "Si 3p": 21, "the rest": 13}, "states_at_the_fermi_level_per_eV_per_atom_of_its_element": {"Mn 3d": 0.056, "Ir 5d": 0.042, "Si 3p": 0.031}}, "ground_state": {"method": "r²SCAN", "program": "our DFT code", "energy_above_hull_meV_per_atom": 0, "magnetic_order": "antiferromagnetic"}, "notes_on_the_results": {"notes": ["Within 1.5 eV of the Fermi level the density of states, per eV and atom and averaged over about 0.1 eV, is highest (0.82) at the upper end of that range. Within 1.5 eV of the Fermi level it is lowest (0.047) at −0.05 eV.", "The remaining notes are on the crystal's structure and ground state.", "In its magnetic order, a distortion shifts atoms by up to 0.01 Å, which is averaged out in the structure that is given."]}, "run_times": {"this_property": ["Our DFT code, r²SCAN single point with density of states (24 atoms, 144 k-points, 833-point k-mesh for the density of states, spin-polarised): 3.0 min on 16 vCPUs (AMD EPYC)."]}}